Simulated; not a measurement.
{"formula": "SrSe", "space_group": "Fm-3m", "property": "point defect", "of": {"defect": "Nd on Sr's site"}, "method": {"name": "r²SCAN+rVV10 supercell at one k-point, searched from several starting structures in PBEsol, corrected for its size, and set against HSE06's band edges, with the 4f electrons of Nd held in the core, as many as Nd³⁺ has", "program": "VASP 6.6.1, with our DFT code for the band edges and the permittivity, and pydefect 0.10.1 for the correction", "known_error": "This sort of defect wasn't checked systematically, but donors' levels deeper than 0.1 eV were 0.4 eV from measured ones on average, and anion vacancies' 0.6 eV; any level at which the 4f shell of Nd gains or loses an electron is missing, and so is any charge that needs one; formation energies were 0.5 eV off for Schottky and Frenkel pairs, nearly all in halides, and a like calculation of neutral oxygen vacancies was 0.8 eV off."}, "notes": ["Charges from +1 to −3 were calculated, in a supercell of 54 atoms whose images lie 13.2 Å apart. There, at one mean-value k-point, away from Γ, VASP relaxed 18 defect structures with PBEsol, and then, with r²SCAN+rVV10, the best at each charge that the defect held. A relaxation stops, often at its first step in the second functional, once it is predicted to gain under 4 meV more in the first or 8 meV in the second, and that gain is counted. One that runs out of steps may have up to 50 meV left. The size correction (after Kumagai and Oba) uses a static permittivity of 10.2.", "The remaining notes are on the crystal's structure and ground state.", "The gap in r²SCAN+rVV10 is typically 20 to 30% too narrow, by our tests."], "caution": "Some of these results are doubtful; see the notes after them.", "values": {"host_band_gap_eV": 3.06, "stable_charges": [1, 0], "further_charges_may_be_stable": true, "transition_levels": [{"charges": "+1/0", "above_valence_band_eV": 3.02, "below_conduction_band_eV": 0.05, "kind": "shallow donor"}], "formation_energy_with_fermi_level_at_valence_band_top_eV": {"+1": -2.3, "0": 0.71}, "formation_energy_with_fermi_level_in_mid_gap_eV": -0.77, "growth_for_these_energies": {"favours_the_defect": "most", "chemical_potentials_from_elements_at_0_K_eV": {"Nd": 0.0, "Sr": -0.5}, "in_equilibrium_with": ["solid NdSe from the Materials Project"]}}, "structure": {"cell": {"a": 6.243}, "sites": [["Sr", "4a", 0, 0, 0], ["Se", "4b", 0.5, 0.5, 0.5]], "relaxed_in": "r²SCAN+rVV10", "starting_structure": "a measured one from the Crystallography Open Database"}, "ground_state": {"method": "r²SCAN+rVV10", "program": "our DFT code", "energy_above_hull_meV_per_atom": 0, "magnetic_order": "none"}, "notes_on_the_results": {"notes": ["Aligned by the mean electrostatic potential, HSE06's valence-band top lies 0.32 eV below r²SCAN+rVV10's, and its conduction-band bottom 0.18 eV above r²SCAN+rVV10's, whose gap is 2.57 eV with the supercell's settings. Unless it is said below, a deep level stays put while those edges move, so its depth changes by that edge's shift.", "The level (+1/0) is shallow: no deeper state of its electron was found by a search that began in PBEsol, and a hydrogen-like model with a calculated band mass of 0.39 free-electron masses binds it by roughly 0.05 eV.", "At a charge of +1, it has 6 Se at 3.00 Å, where Sr had 6 Se at 3.12 Å.", "The 4f electrons of Nd are held in the core, so any band edge, level or trapping that they would bring is left out. At a charge of −1 the extra electrons spread widely from each of the search's usual starting structures that settled in PBEsol, whose conduction band lies too low. So three distorted starting structures were relaxed again at a k-point where that band lies 0.27 eV higher. None gave a settled structure with those electrons localised in the gap. A DX centre isn't ruled out.", "With the Fermi level at the valence-band top, the formation energy is 4.20 eV at a charge of −1, 7.83 eV at −2 and 11.84 eV at −3. By these runs those charges are never stable, and in a larger cell the defect may not keep them.", "With the Fermi level less than 2.30 eV above the valence-band top its energy is below zero, so it would form until it had pushed the Fermi level back.", "Only the nearest neighbours are listed, so longer bonds may be left out. HSE06 often makes so wide a gap too narrow, by a few tenths of an eV or, in the widest, by over 2 eV, so levels may lie further from one edge or both than is given, and one just inside the true gap may be missed. The edges' error also passes into the formation energies of charged states, and of those with a shallow or localised carrier."]}, "run_times": {"this_property": ["Our DFT code, r²SCAN single point, 2 runs (2 atoms): 4 s (5×5×5 k-mesh) and 5 s (9×9×9 k-mesh) on 4 vCPUs (AMD EPYC).", "Our DFT code, r²SCAN single point with band energies, 2 runs (2 atoms, 5×5×5 k-mesh): 3 s (bands at 6 k-points) and 5 s (bands at 46 k-points) on 4 vCPUs (AMD EPYC).", "Our DFT code, HSE06 single point with band energies (2 atoms, 5×5×5 k-mesh, bands at 1 k-point): 9 s on 16 vCPUs (Intel Xeon).", "Our DFT code, r²SCAN single point with band energies (2 atoms, 7×7×7 k-mesh, bands at 4 k-points): 6 s on 4 vCPUs (Intel Xeon).", "Our DFT code, r²SCAN DFPT Γ-point phonons, permittivity and Born charges with their ground state (2 atoms, 5×5×5 k-mesh, further k-points of its own for the field's response): 25 s on 4 vCPUs (Intel Xeon).", "pydefect, finite-size charge corrections, 21 runs: 2 to 3 s each on 4 vCPUs (AMD EPYC), summing to 45 s.", "Its runs, timed or not, include those on the perfect crystal, and any on an element, but not those behind its hull of competing phases."]}}